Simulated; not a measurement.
{"series": "The slip by 1/2[1 -1 1] on (1 1 0) in bcc Fe, by biaxial strain", "what_changes": "the biaxial strain", "about": "These values are gathered from the members' own records, and the series may have further members that aren't given here. A pair of members is compared in the methods that have both. The methods disagree on it if two put it in opposite orders, each by more than any stated margin, and it's otherwise too close to tell if one is within that margin. Signs are counted likewise. A percentage is null where the mean size is within the margin. Agreement between methods doesn't show that they're right.", "quantities": [{"quantity": "the highest energy on the straight path, in mJ/m²", "methods_and_checks": [{"for": ["−2% of biaxial strain", "+2% of biaxial strain"], "about": "The strain lies in the fault's plane, and the crystal is free along the normal. The energy of slip hasn't been checked against measurements. The effect of strain or of carriers hasn't been checked against measurements."}, {"for": ["none"], "about": "The energy of slip hasn't been checked against measurements."}], "members": [{"member": "−2% of biaxial strain"}, {"member": "none"}, {"member": "+2% of biaxial strain"}]}]}